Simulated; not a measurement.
{"formula": "Ga2O3", "space_group": "C2/m", "property": "point defect", "of": {"defect": "Ce on Ga's site", "site": ["Ga", "4i", 0.3413, 0, 0.1855]}, "method": {"name": "HSE06 supercell at one k-point, with the atoms relaxed from where r²SCAN left them after a search in PBEsol, and corrected for its size, with r²SCAN's changes of energy in a larger supercell of 160 atoms", "program": "VASP 6.6.1, with our DFT code for the band gap and the permittivities, and pydefect 0.10.1 for the correction", "known_error": "Levels of a 4f shell weren't checked against measurement, but in r²SCAN Eu's lay 1.1 and 2.9 eV nearer the valence band, in two crystals, than an empirical model of spectra puts them; those tests had no larger supercell and no relaxation in the hybrid. This method failed a later check on impurities of many sorts, though it would have passed without the cases in Ge. It missed 11 of 52 measured levels, and we allowed at most a fifth. With each missed one put at a band edge, it was off by 17% of the gap on average, and a guess of mid-gap by 24%. That leaves out 54 more, which it hadn't settled or hadn't been run for. Of the 33 in hosts other than Ge it missed 2, and was off by 9%, against that guess's 24%."}, "notes": ["Only the nearest neighbours are listed, so longer bonds may be left out. An element's sites are numbered in the order in which the structure lists them.", "The remaining notes are on the crystal's structure and ground state.", "The gap in r²SCAN is typically 20 to 30% too narrow, by our tests."], "caution": "Some of these results are doubtful; see the notes after them.", "structure": {"cell": {"a": 12.255, "b": 3.039, "c": 5.808, "beta": 103.81}, "sites": [["Ga", "4i", 0.0905, 0, 0.2948], ["Ga", "4i", 0.3413, 0, 0.1855], ["O", "4i", 0.1642, 0, 0.6092], ["O", "4i", 0.1733, 0, 0.0635], ["O", "4i", 0.4963, 0, 0.7562]], "relaxed_in": "r²SCAN", "starting_structure": "a measured one from the Crystallography Open Database"}, "values": {"host_band_gap_eV": 4.21, "stable_charges": [1, 0], "further_charges_may_be_stable": true, "transition_levels": [{"charges": "+1/0", "above_valence_band_eV": 3.23, "below_conduction_band_eV": 0.98}], "capture_of_a_carrier": {"charge_before": 0, "captures": "hole", "zero_phonon_line_eV": 3.23, "relaxation_energy_eV": 1.09, "mean_phonon_energy_meV": 73, "huang_rhys_factor": 15.1, "classical_barrier_to_nonradiative_capture_eV": 1.05, "emission_peak_if_radiative_eV": 2.14, "emission_width_at_300_K_eV": 0.7}}, "ground_state": {"method": "r²SCAN", "program": "our DFT code", "energy_above_hull_meV_per_atom": 0, "magnetic_order": "none"}, "notes_on_the_results": {"notes": ["Charges from +1 to −1 were calculated, in a supercell of 80 atoms whose images lie 9.5 Å apart. There, at one mean-value k-point, away from Γ, VASP relaxed 32 defect structures with PBEsol, and then, with r²SCAN, the best at each charge that the defect held. A relaxation stops, often at its first step in the second functional, once it is predicted to gain under 4 meV more in the first or 8 meV in the second, and that gain is counted. One that runs out of steps may have up to 50 meV left. The size correction (after Kumagai and Oba) uses a static permittivity of 10.0 to 12.4 by axis. Each of two sites of Ga had its own search through the charges. The numbers here are for the site Ga2, on which the defect costs least in r²SCAN, to within 0.05 eV, at a charge of 0.", "VASP then relaxed the perfect cell and three of the defect's structures in HSE06, on the same lattice. The perfect cell's atoms moved by up to 0.01 Å, which gained 0.03 eV, and the defect's structures were given the same moves beforehand. The valence-band top is the perfect cell's highest level, moved by r²SCAN's step from its k-point to the true top. The gap of 4.21 eV is HSE06's by our DFT code on r²SCAN's structure, plus the 0.03 eV by which relaxing widened it at the cell's k-point.", "With r²SCAN, VASP also relaxed the states that are stable or nearly so in a larger supercell, of 160 atoms whose images lie 12.2 Å apart, and corrected them likewise. That changed their energies by −0.02 eV at +1 and −0.03 eV at 0. HSE06 wasn't run in that cell, and its energies at those charges are given the same changes.", "As the Fermi level rises through the gap, the defect's charge goes from +1 to 0. (+1/0) lies 3.23 eV above the valence-band top and 0.98 eV below the conduction-band bottom. No negative state was found to be stable in the gap (but no starting structure put a second electron into the first one's distortion).", "Counting from the valence-band top, the study from r²SCAN's energies, in HSE06's gap of 4.18 eV on r²SCAN's structure, has (+1/0) at 2.26 eV. That study's energy at a charge of 0 isn't plain r²SCAN's, whose self-interaction tends to spread a carrier. The trapped electron's energy is taken from its orbital, as calculated in the same structure without that carrier. Not all of that study's levels are settled.", "At a charge of +1, it has 6 O at 2.14 to 2.31 Å, where Ga had 6 O at 1.94 to 2.08 Å. At a charge of 0, with one unpaired electron and 98% of the atoms' spin on one Ce, it has 6 O at 2.22 to 2.41 Å, where Ga had 6 O at 1.94 to 2.08 Å.", "The defect's own relaxation in HSE06 gained 0.08 eV at +1 and 0.03 eV at 0. With self-interaction taken out, the study in r²SCAN traps an electron 1.92 eV from the conduction-band bottom, at a charge of 0. Methods can differ by half an eV or more on such a carrier, even on one structure.", "At a charge of 0 the defect can capture a hole from the valence-band top, which frees 3.23 eV. The atoms then move, by 1.4 amu^½ Å in mass-weighted distance, and give 1.09 eV to phonons, so the emission peaks at 2.14 eV. Of that relaxation, 0.37 eV is the correction for the cell's size, mostly for the ions' polarisation beyond it. The motion and its forces are only those within the cell. By the forces that set off that motion, the phonons' mean energy is 73 meV, and so the Huang–Rhys factor is 15. That makes the band 0.66 eV wide at half its height in the cold, and 0.70 eV at 300 K. The two states' parabolas cross 1.0 eV up, which is the classical barrier to capture without light. Any error in HSE06's gap passes into these energies. Stiff modes rule the phonons' mean energy, so the Huang–Rhys factor is a lower bound. This isn't the light of a transition within Ce's own d or f shells, which wasn't calculated. In our one test, HSE06 put the emission of C in GaN 0.6 eV too low.", "Where Ce has a partly filled d or f shell, its levels are less sure, since its starting structures and spins come from semilocal functionals, and a hybrid too can misplace such a shell. Spin–orbit coupling is left out, though it is strong in the f shell of Ce. At a charge of −1 the extra electrons spread widely from each of the search's usual starting structures that settled in PBEsol, whose conduction band lies too low. So four distorted starting structures were relaxed again at a k-point where that band lies 1.18 eV higher. None gave a settled structure with those electrons localised in the gap. A DX centre isn't ruled out.", "The levels on the other site are only for information, and are from r²SCAN's energies in the first supercell, counted from HSE06's valence-band top. On Ga1 it costs 0.54 eV more in mid-gap, and has (+1/0) at 2.21 eV.", "HSE06 often makes so wide a gap too narrow, by a few tenths of an eV or, in the widest, by over 2 eV, so levels may lie further from one edge or both than is given, and one just inside the true gap may be missed.", "The functionals r²SCAN, HSE06 and DD-RSH-CAM agree that this defect can turn positive (a donor level), and that it is stable at a charge of +1 and 0. A level counts here however deep it is, and needn't dope the crystal. Further charges may be stable in each. The one level that can be compared is (+1/0): HSE06 and DD-RSH-CAM put it 77% and 74% of the way up their gaps, and differ by 3% of the gap. Levels that aren't settled in r²SCAN are left out of this comparison, and the functionals may differ more on those. These results aren't independent: each hybrid starts from r²SCAN's structures and spins and tries no other charge, and r²SCAN takes HSE06's band edges.", "Across a series of dopants on Ga's site in this crystal, r²SCAN and HSE06 agree on the trend of the levels that both give as values. Among 8 dopants, 25 pairs of those levels have the same charges and lie at least 5% of the gap apart in some functional, and both put 25 of these pairs in the same order. That leaves out any level that one of them doesn't settle, on which they may agree less. On whether a dopant can turn positive, negative, both or neither anywhere in the gap, they agree for 9 of the 10 whose stable charges both give. DD-RSH-CAM has too few of those levels to be compared."]}, "run_times": {"this_property": ["Our DFT code, r²SCAN single point (10 atoms, 96 k-points): 14 s on 4 vCPUs (Intel Xeon).", "Our DFT code, HSE06 single point with band energies (10 atoms, 72 k-points, bands at 5 k-points): 32 s on 16 vCPUs (Intel Xeon).", "Our DFT code, r²SCAN single point with band energies (10 atoms, 200 k-points, bands at 4 k-points): 5 s on 4 vCPUs (Intel Xeon).", "Our DFT code, r²SCAN DFPT Γ-point phonons, permittivity and Born charges with their ground state (10 atoms, 96 k-points, further k-points of its own for the field's response): 20 s on 16 vCPUs (Intel Xeon).", "pydefect, finite-size charge corrections, 47 runs: 1 to 4 s each on 4 vCPUs, summing to 2.1 min.", "Its runs, timed or not, include those on the perfect crystal, and the semilocal search for the defect's structures."]}}